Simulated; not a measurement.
{"formula": "Sc2Ni2In", "space_group": "P4/mbm", "property": "plasma frequency and Fermi velocity", "method": {"name": "r²SCAN", "program": "The DFT code and BoltzTraP2 26.3.1", "known_error": "In our tests on 28 metals, its plasma frequencies missed the measured ones by 13% in the median and were mostly too high, most of all in the magnets Fe and FeSn, at 1.7 and 2.6 times the measured."}, "notes": ["BoltzTraP2 interpolated the bands from 315 irreducible k-points. The sums over the Fermi surface are at 300 K, without spin–orbit coupling. The plasma frequency is Drude's, unscreened. All electrons are taken to have one mean free path λ, which isn't calculated. Correlations that make electrons heavier are left out.", "The remaining notes are on the crystal's structure and ground state.", "A real form can lie above another if it is made at high pressure or temperature. DFT can also misrank two forms, as r²SCAN puts rutile above anatase, and hcp Co above bcc."], "caution": "The crystal's structure or ground state is in some doubt; see the notes after the results.", "values": {"plasma_frequency_eV": 3.35, "rms_fermi_velocity_1e5_m_per_s": 3.85, "resistivity_times_mean_free_path_1e-16_ohm_m2": 18.5, "lowest_plasma_frequency_eV": 2.67, "highest_plasma_frequency_eV": 4.4, "resistivity_times_mean_free_path_along_best_axis_1e-16_ohm_m2": 12.0, "resistivity_times_mean_free_path_along_worst_axis_1e-16_ohm_m2": 25.4}, "structure": {"cell": {"a": 7.143, "c": 3.31}, "sites": [["Sc", "4g", 0.1706, 0.6706, 0], ["Ni", "4h", 0.3773, 0.8773, 0.5], ["In", "2b", 0, 0, 0.5]], "relaxed_in": "r²SCAN", "starting_structure": "a calculated one from the Materials Project"}, "ground_state": {"method": "r²SCAN", "program": "dft", "energy_above_hull_meV_per_atom": 14, "magnetic_order": "none"}, "notes_on_the_results": {"notes": ["The plasma frequency is 2.67 eV in the ab plane and 4.40 along c, with a root mean square of 3.35.", "The resistivity times λ is 25.4 × 10⁻¹⁶ Ω m² in the ab plane and 12.0 along c, with a harmonic mean of 18.5.", "The remaining notes are on the crystal's structure and ground state.", "Another structure of this formula, one built by analogy with a form of Lu₂Ni₂In, in space group Cmmm, lies 9 meV per atom below the crystal."]}, "run_times": {"this_property": ["r²SCAN single point with band energies (10 atoms, 252 k-points, bands at 60 k-points): 24 s on 4 vCPUs (AMD EPYC).", "r²SCAN single point with band energies, 4 runs (10 atoms, 252 k-points): from 13 s (bands at 320 k-points) to 17 s (bands at 138 k-points) on 16 vCPUs (AMD EPYC), summing to 62 s.", "BoltzTraP2, band interpolation and Boltzmann transport, 3 runs (10 atoms, 10 bands): from 5 s (60 irreducible k-points) to 6 s (138 irreducible k-points) on 4 vCPUs (AMD EPYC), summing to 16 s.", "Together these used 19 vCPU-minutes."]}}